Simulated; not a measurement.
{"film": "amorphous In–Ga–Zn oxide (In:Ga:Zn = 1:3:6)", "defect": "an oxygen vacancy", "series": "Oxygen vacancies in amorphous In–Ga–Zn oxide (In:Ga:Zn = 1:3:6), from site to site", "method": "Plane-wave PAW DFT in our DFT code, at the one k-point (¼, ¼, ¼) and at the film's own fixed lattice. r²SCAN found the structures, with the middle of a smooth cutoff at 330 eV in the searches and then at 540 eV. HSE06, DD-PBE0 and HISS are single points at those structures, at 510 eV. DD-PBE0 has 1/ε∞ = 0.288 of exact exchange, by the film's calculated ε∞, and HISS is a double range-separated hybrid. An even number of electrons was relaxed without spin, and then tested for a lower magnetic state in r²SCAN, but in the hybrids only at saddles with a narrow gap. \"HSE06, relaxed\" is no single point, but has each structure converged again in HSE06. At each charge DFT relaxed starting structures about the site, and for a full shell that stayed there a learned potential proposed more. The lowest form at the site was taken, which needn't be the lowest in the cell. Where hops were searched, it then settled, step by step, into any lower minimum that it reaches with its electrons kept, either over less than 0.2 eV or, if that minimum is no hop away, by a way no higher than its lowest hop. Values are for the settled form unless they say otherwise. A vacancy lies at that O site of the perfect film which is left over when all O are matched to those by the least movement, so it can move while trapped electrons stay on some of the same metals. An ionised one often settles at another site, and its main level then includes that move. Annealing, which wasn't done, would let an ionised one find lower sites and the glass close up further about it, and so raise its levels. A formation energy has the Fermi level at the conduction edge, counts O from ½O₂ and H from ½H₂ at rest, and has Kumagai and Oba's correction for a charge's images. A level (q/q′) is the Fermi level at which those charges tie. Levels are counted from the same method's conduction edge in the perfect cell, with its atoms at rest, so a negative one is in the gap and a positive one in the band. That edge is at Γ, from a 2×2×2 mesh. Electrons that spread over more than a quarter of the atoms are the band's, and give no value. Atoms' shares and charges, lengths and harmonic wavenumbers are r²SCAN's. A free energy adds the ideal gas and three modes for each atom that comes or goes, and no other change in the film's vibrations or edges. To see whether the glass itself had relaxed, each full shell's form was undone, with any missing O put back in the best of up to 25 holes. A form one hop away wasn't, and may include such a gain. It's the end of one of the lowest few hops, and others may end lower. In, Ga and Zn count as bonded to O within 2.65, 2.35 and 2.5 Å, and to H within 2.45, 2.2 and 2.25. A bond to O is broken or made if it passes that by 0.15 Å on both sides. Coordinates are in Å from the O, the vacant site, the H or the middle of two H.", "film's_making": "The film is modelled by 8 cubic, periodic and stoichiometric cells of 154 atoms, with no surface and no hydrogen of their own. A learned potential cooled each from a melt, at 10 K/ps from 1,900 to 700 K, at no pressure. r²SCAN relaxed the cells to zero pressure, though a cube keeps a shear stress of about 1 GPa, and aged them: it put a vacancy (neutral, and +2) or a proton at each O, or a hydride beside each metal atom, relaxed, undid that and relaxed again, and kept any form that was over 0.04 eV lower with no O–O or metal–metal bond. A wider search can still find lower ones. A sputtered or ALD film isn't made so, and its structure may differ.", "known_errors": "At 34 sites r²SCAN's search was repeated with twice the effort and another seed. Of their 60 forms, 49 kept their energy within 0.05 eV. Seven came out lower, by up to 0.4 eV (about 30% of r²SCAN's gap), and four higher, by up to 0.75. Forms in five compositions were relaxed again in cells eight times as large, in r²SCAN at the lower cutoff and with no new search. Some bare vacancies then gave their electrons to the band, and fell by 0.4 to 1.5 eV (30% of r²SCAN's gap or more), so the small cell can hold forms that a film wouldn't. They were all three neutral ones whose filled level lay within 0.3 eV of the conduction edge, three of 13 from there to 0.7, and seven of nine at +1 within 0.6, but none of 13 deeper forms. With electrons kept at the defect, 39 levels moved by 0.05 eV (root mean square; 4% of that gap), and 81 formation energies by 0.06, but 20 others, in which more than five atoms move over 0.5 Å, by 0.18 (15%). At the same structures, 16 r²SCAN levels differed in VASP by 0.04 eV, and 40 formation energies by 0.07 (root mean squares; 3 and 5% of the gap). From each method's conduction edge, 29 levels lay on average 0.57 eV higher in r²SCAN than in the RPA with G₀W₀'s edge, and 0.40 higher in HSE06 (19 and 14% of G₀W₀'s gap). DD-PBE0's and HISS's differed from the RPA's by 2 and 5% of it (root mean squares), though their gaps are 17% wider. Where the ionised vacancy barely stays at its site, how far it settles depends on the search. ", "lab_check": "We found no measured thermodynamic level or formation energy of this defect in an amorphous film, so those and their trends with composition are unchecked. In crystalline ZnO, each method makes the vacancy deep, with no stable +1 charge, as is observed. Its filled level's depth there was 32% (1.0 eV) less than its absorption peak's energy in HSE06, which misses our bar of 0.8 eV, and 9 to 11% less in DD-PBE0 and HISS. With no bar set, 53 neutral vacancies' filled levels in amorphous InGaZnO₄ were compared with the mean optical depths of states in two sorts of transistor, which were put down to vacancies only by comparison with DFT. On average HSE06's were 17 and 31% too shallow, DD-PBE0's 36 and 13% too deep, and HISS's within 15%. HSE06's gap of amorphous InGaZnO₄ is 21% under measured ones, and DD-PBE0's and HISS's are 8 to 9% over.", "cell": {"atoms": "In7 Ga21 Zn42 O84", "side_Å": 12.36, "film's_density_g/cm³": 5.44}, "site": "cell 5, site 132 (InGaZn2), an O that was chosen at random, apart from its cell's others", "that_O_in_the_perfect_film": {"its_metals_(and_how_many_O_each_has)": "Zn at 1.92 Å (4 O), Zn at 1.97 Å (4 O), Ga at 2.03 Å (5 O), In at 2.23 Å (6 O)", "Bader_charge_e": -1.3, "electron's_potential_energy_over_the_mean_at_O_eV": -0.2, "atoms_within_3.5_Å_xyz": "O 0.00 0.00 0.00; Zn 0.03 0.03 1.92; Zn 1.13 -1.37 -0.84; Ga -1.95 0.53 -0.19; In 0.55 1.52 -1.54; O -1.42 0.84 -2.11; O -1.98 0.56 1.73; Zn -1.50 -2.45 0.16; O 2.21 1.90 -0.27; O -2.69 -1.13 -0.57; O 1.68 -0.54 -2.48; O 0.08 -3.01 -0.88; O -0.24 3.24 -0.32; O 0.39 1.83 2.69; O 2.50 -0.87 2.03"}, "cell's_gap_eV": {"r²SCAN": 1.35, "HSE06": 2.53, "DD-PBE0": 3.6, "HISS": 3.42, "HSE06, relaxed": 2.58}, "calculated_static_permittivity_in_the_correction": 11.7, "charges": [{"charge": "+2", "starting_structures": "22, of which 22 went to another place or bonding", "has_settled_at_another_O_site": {"its_metals_(and_how_many_O_each_has)": "Zn at 1.97 Å (4 O), Ga at 2.02 Å (5 O), Zn at 2.10 Å (5 O), In at 2.16 Å (6 O)", "Bader_charge_e": -1.3, "electron's_potential_energy_over_the_mean_at_O_eV": 0.36}, "from_the_chosen_site_Å": 2.68, "film's_change": {"furthest_move": "O by 2.55 Å", "move_over_0.5_Å": "3 O and 1 Zn", "bonds_broken": "1 In–O and 4 Zn–O", "bonds_made": "2 Zn–O"}, "atoms_within_3.5_Å_xyz": "O -1.14 1.11 1.31; Ga -0.46 -0.42 2.08; Zn -1.22 -1.70 -0.72; Zn -0.21 1.22 -1.90; O -0.70 -0.64 -2.25; O -0.97 -1.92 1.24; In 2.19 0.99 0.69; O 1.46 -0.60 1.96; O 1.85 1.10 -1.34; Zn -2.78 0.77 0.10; O -2.02 1.67 -1.38; O -3.09 -1.16 -0.40; Ga -0.51 2.70 2.03; O 1.30 2.53 1.90; O 3.16 -1.30 -0.43; Zn 2.50 -2.15 1.14", "formation_energy_eV": {"r²SCAN": 3.04, "HSE06": 3.29, "DD-PBE0": 4.22, "HISS": 4.19, "HSE06, relaxed": 3.32}, "of_which_the_images'_correction_in_r²SCAN_eV": 0.47}, {"charge": "+1", "starting_structures": "2, of which 1 gave electrons to the conduction band", "trapped_electrons": {"of_the_highest_filled_level": "Zn with 3 O has 22% (and gains 0.30 e), Zn with 3 O has 21% (and gains 0.28 e)", "closest_of_those_metals": "Zn–Zn at 3.02 Å, against 3.29 in the perfect film"}, "film's_change": {"furthest_move": "O by 0.51 Å", "move_over_0.5_Å": "1 O", "bonds_broken": "1 Zn–O"}, "trapped_electrons'_Kohn–Sham_level_eV": {"r²SCAN": -0.92, "HSE06": -1.53, "DD-PBE0": -2.49, "HISS": -2.12, "HSE06, relaxed": -1.45}, "formation_energy_eV": {"r²SCAN": 4.32, "HSE06": 4.38, "DD-PBE0": 4.92, "HISS": 5.21, "HSE06, relaxed": 4.39}, "of_which_the_images'_correction_in_r²SCAN_eV": 0.14}, {"charge": "0", "starting_structures": "34, of which 9 gave electrons to the conduction band", "trapped_electrons": {"of_the_highest_filled_level": "Zn with 3 O has 20% (and gains 0.54 e), Zn with 3 O has 20% (and gains 0.52 e)", "closest_of_those_metals": "Zn–Zn at 2.55 Å, against 3.29 in the perfect film"}, "film's_change": {"furthest_move": "Zn by 0.39 Å"}, "atoms_within_3.5_Å_xyz": "Zn 0.09 -0.12 1.57; Zn 1.02 -1.21 -0.54; In 0.55 1.49 -1.54; Ga -2.30 0.60 -0.21; O -1.40 0.79 -1.88; O -1.93 0.54 1.61; Zn -1.43 -2.35 0.20; O 1.56 -0.52 -2.32; O 2.19 1.88 -0.27; O -2.77 -1.15 -0.57; O 0.12 -2.98 -0.87; O 0.43 1.66 2.60; O -0.27 3.22 -0.33; O 0.14 -1.10 3.29", "trapped_electrons'_Kohn–Sham_level_eV": {"r²SCAN": -0.89, "HSE06": -1.51, "DD-PBE0": -2.45, "HISS": -2.04, "HSE06, relaxed": -1.49}, "formation_energy_eV": {"r²SCAN": 3.77, "HSE06": 3.59, "DD-PBE0": 3.69, "HISS": 4.08, "HSE06, relaxed": 3.58}}], "level_(+2/0)_from_the_conduction_edge_eV": {"r²SCAN": 0.37, "HSE06": 0.15, "DD-PBE0": -0.27, "HISS": -0.06, "HSE06, relaxed": 0.13}, "stable_charge_at_the_conduction_edge,_before_any_hop": {"r²SCAN": "+2", "HSE06": "+2", "DD-PBE0": "0", "HISS": "0", "HSE06, relaxed": "+2"}, "those_methods_agree_on_it": false, "levels_with_every_charge_at_the_chosen_site_eV": {"(+1/0)": {"r²SCAN": -0.55, "HSE06": -0.79, "DD-PBE0": -1.23, "HISS": -1.14, "HSE06, relaxed": -0.81}}, "note_on_the_runs": "A run of rough relaxations has up to four, with the time of all and the steps of the longest.", "run_times": ["rough r²SCAN relaxations of a search, in our DFT code, 20 runs (153 to 154 atoms): 50 to 656 s each on 8 vCPUs (AMD EPYC).", "relaxations with a learned potential, and not DFT (153 atoms): 3 s on one shared H100.", "r²SCAN relaxation and single point, in our DFT code, 4 runs (153 to 154 atoms): 163 to 257 s each on 8 vCPUs (AMD EPYC).", "single points in HSE06, DD-PBE0, HISS, with the search for lower states, in our DFT code, 4 runs (153 to 154 atoms): 34 to 166 s each on one H200.", "HSE06 relaxation and single point, in our DFT code, 4 runs (153 to 154 atoms): 18 to 53 s each on one H200.", "the molecule O₂ in each method, in our DFT code (2 atoms): 270 s on 8 vCPUs (AMD EPYC).", "r²SCAN force constants by finite differences, in our DFT code (154 atoms): 230 s on 8 vCPUs (AMD EPYC).", "rough r²SCAN relaxations of a search, in our DFT code (154 atoms): 81 s on 4 vCPUs (Intel Xeon).", "r²SCAN relaxation and single point, in our DFT code (154 atoms): 11 s on one H200.", "single points in r²SCAN, HSE06, DD-PBE0, HISS, with the search for lower states, in our DFT code (154 atoms): 94 s on one H200.", "single points in HSE06, with the search for lower states, in our DFT code (154 atoms): 34 s on one H200."]}